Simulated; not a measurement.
{"material": "Pt₅Ga₃ on CdSe(0001)", "family": "metallic compounds on III–V and II–VI semiconductors", "design": {"semiconductor": "CdSe", "face": "(0001)", "contact": "Pt5Ga3"}, "name": "Pt₅Ga₃ on CdSe(0001)", "semiconductor": "CdSe", "semiconductor_face": "(0001)", "contact": "Pt5Ga3", "contact_structure": "relaxed from COD 1523253", "contact_space_group": "Cmmm", "spin": "none, so any magnetic order is left out", "terminating_element": null, "segregated_element": null, "method": "Periodic cells of alternating semiconductor and contact, each with two interfaces and its own orientation of the contact, which takes the strain. The learned potential PET-MAD chose each cell's endings and arrangement. Our DFT code then relaxed all but the semiconductor's middle in r²SCAN (PAW, 480 eV). A barrier joins r²SCAN's Fermi level to the bulk's HSE06 band edges through the electrostatic potential in that middle, with spin–orbit coupling in the valence edge. It is the named face's, and the interface energy is the mean of that face's and the opposite one's. The interface energy is against the bulk semiconductor and the strained contact, whose strain energy is the learned potential's, at the chemical potentials given, which are in the middle of any range that is left free, and against the pure element for any added atoms. That with no reservoir has each cell at the potentials that favour it least, of those that the two crystals allow. A relaxation has settled once its forces are under 0.12 eV/Å and the next step promises under 0.03 eV, or once they are under 0.35 eV/Å and two steps have gained under 0.03 eV.", "check_against_measurements": {"summary": "This method failed its comparison with measurements on such contacts. Against 47 published barriers of cleanly laid contacts on III–V crystals, nearly all pure metals and two on an antimony-covered face, it was 0.30 eV off (root mean square), and 0.19 eV too low on average. The difference between two contacts on one crystal was 0.22 eV off, which is worse than the 0.17 eV of predicting none, though the difference between two semiconductors under one metal did beat that. These compounds, the ordered alloys and interface energies are unchecked. So these values are this method's, and aren't known to be a real contact's.", "properties": {}}, "notes": ["on this polar face the barrier is rough, as the potential's slope in the semiconductor's middle is followed in a straight line to the face", "every interface is clean and at 0 K; the search lets the outer 3 to 4 Å of each crystal mix, which for a reactive metal can take up most or all of the contact, as that may be only 11 Å thick", "the search is short and can miss the lowest arrangement, and the barriers have no image lowering or band bending", "the k-mesh is shifted to leave out the zone's centre, so states at a band's very edge aren't sampled; a negative barrier means that the Fermi level lies in the band, and its size is rough", "VASP supplied the band edges' small steps from the k-mesh to the true extrema, and the spin–orbit shift", "the search could add or remove outer atoms, so the element that meets the contact needn't be the one that usually ends this face", "the comparison with measurements above has no II–VI crystal; in a separate one, electron barriers on ZnS, ZnTe and CdTe were nearly 0.4 eV too low"], "caution": "Some of these results are doubtful; see the notes after them.", "electron_barrier_eV": 0.14, "hole_barrier_eV": 1.27, "hse06_band_gap_eV": 1.41, "interface_energy_J_per_m2": 0.62, "interface_energy_with_no_reservoir_J_per_m2": 0.93, "values_are": "means over the cells", "cells_without_a_result": 0, "barrier_standard_error_eV": 0.28, "barrier_standard_error_is": "from these cells' scatter", "chemical_potentials_against_the_elements_eV": {"Cd": -0.76, "Se": -0.76, "Pt": -0.47, "Ga": -0.78}, "cells": [{"contact_face": "(110)", "contact_strains_percent": [-1.0, -4.9], "area_angstrom2": 81.8, "formula": "Cd39Ga37Pt55Se40", "electron_barrier_eV": -0.14, "hole_barrier_eV": 1.55, "interface_energy_J_per_m2": 0.64, "rough_electron_barrier_at_the_opposite_face_eV": -0.22, "k_mesh": [4, 4, 1], "largest_force_eV_per_angstrom": 0.076, "relaxation_settled": true, "thickest_mixed_layer_angstrom": 0.0, "contact_atoms": 92, "contact_atoms_over_3.6_angstrom_from_the_semiconductors": 73, "structure_from_the_learned_potential": {"lattice_angstrom": [[0.0, 7.528, 0.0], [-10.865, -3.764, 0.0], [-0.501, 3.31, 45.377]], "species": ["Pt", "Pt", "Pt", "Pt", "Pt", "Pt", "Pt", "Pt", "Ga", "Ga", "Ga", "Ga", "Pt", "Pt", "Pt", "Pt", "Ga", "Ga", "Pt", "Pt", "Pt", "Ga", "Ga", "Se", "Se", "Se", "Se", "Se", "Cd", "Cd", "Cd", "Cd", "Cd", "Se", "Se", "Se", "Se", "Se", "Cd", "Cd", "Cd", "Cd", "Cd", "Se", "Se", "Se", "Se", "Se", "Cd", "Cd", "Cd", "Cd", "Cd", "Se", "Se", "Se", "Se", "Se", "Cd", "Cd", "Cd", "Cd", "Cd", "Se", "Se", "Se", "Se", "Se", "Cd", "Cd", "Cd", "Cd", "Cd", "Se", "Se", "Se", "Se", "Se", "Cd", "Cd", "Cd", "Cd", "Cd", "Se", "Se", "Se", "Se", "Se", "Cd", "Cd", "Cd", "Cd", "Cd", "Se", "Se", "Se", "Se", "Se", "Cd", "Cd", "Cd", "Cd", "Ga", "Ga", "Ga", "Ga", "Ga", "Pt", "Pt", "Pt", "Pt", "Pt", "Pt", "Pt", "Pt", "Ga", "Ga", "Ga", "Ga", "Pt", "Pt", "Pt", "Pt", "Pt", "Pt", "Pt", "Pt", "Ga", "Ga", "Ga", "Ga", "Pt", "Pt", "Pt", "Pt", "Ga", "Ga", "Ga", "Ga", "Pt", "Pt", "Pt", "Pt", "Pt", "Pt", "Pt", "Pt", "Ga", "Ga", "Ga", "Ga", "Pt", "Pt", "Pt", "Pt", "Pt", "Pt", "Pt", "Pt", "Ga", "Ga", "Ga", "Ga", "Pt", "Pt", "Pt", "Pt", "Ga", "Ga", "Ga", "Ga"], "cartesian_positions_angstrom": [[-5.72, -1.286, -18.48], [-0.268, 6.203, -18.306], [-0.267, 2.513, -18.282], [-5.701, 2.496, -18.421], [-8.414, 2.431, -18.077], [-3.014, 6.29, -18.119], [-3.03, 2.456, -18.062], [-8.463, -1.234, -17.993], [-4.26, 4.45, -16.824], [-9.581, -3.127, -16.789], [-9.628, 0.566, -16.753], [-4.228, 0.567, -16.744], [-6.761, 0.452, -16.606], [-6.804, 4.54, -16.565], [-1.312, 4.315, -16.488], [-1.25, 0.638, -16.501], [-6.039, 2.492, -15.527], [-0.322, 6.229, -15.37], [-8.665, 2.483, -15.372], [-3.133, 6.248, -15.393], [-3.506, 2.555, -15.356], [-5.709, -1.261, -15.134], [-0.964, 2.469, -14.967], [-4.255, 2.532, -12.945], [-2.316, 6.29, -12.97], [-8.689, 2.595, -12.888], [-6.458, -1.199, -12.768], [-0.037, 2.546, -12.735], [-8.654, 0.108, -12.014], [-0.083, 7.489, -11.985], [-6.46, 3.787, -11.989], [-2.227, 3.884, -11.858], [-4.317, 0.104, -11.846], [-8.7, -0.005, -9.351], [-0.003, 7.519, -9.335], [-6.526, 3.757, -9.338], [-2.176, 3.784, -9.244], [-4.351, 0.024, -9.232], [-10.854, -1.264, -8.406], [-6.541, -1.263, -8.408], [-8.694, 2.493, -8.406], [-2.164, 6.3, -8.385], [-4.365, 2.541, -8.384], [-10.865, -1.255, -5.757], [-6.519, -1.255, -5.757], [-8.692, 2.509, -5.757], [-2.173, 6.273, -5.757], [-4.346, 2.509, -5.757], [-8.692, 0.0, -4.877], [-4.346, 0.0, -4.877], [-6.519, 3.764, -4.877], [0.0, 0.0, -4.877], [-2.173, 3.764, -4.877], [-8.692, 0.0, -2.212], [-4.346, 0.0, -2.212], [-6.519, 3.764, -2.212], [0.0, 0.0, -2.212], [-2.173, 3.764, -2.212], [-10.865, -1.255, -1.332], [-6.519, -1.255, -1.332], [-8.692, 2.509, -1.332], [-2.173, 6.273, -1.332], [-4.346, 2.509, -1.332], [-10.865, -1.255, 1.332], [-6.519, -1.255, 1.332], [-8.692, 2.509, 1.332], [-2.173, 6.273, 1.332], [-4.346, 2.509, 1.332], [-8.692, 0.0, 2.212], [-4.346, 0.0, 2.212], [-6.519, 3.764, 2.212], [0.0, 0.0, 2.212], [-2.173, 3.764, 2.212], [-8.692, 0.0, 4.877], [-4.346, 0.0, 4.877], [-6.519, 3.764, 4.877], [0.0, 0.0, 4.877], [-2.173, 3.764, 4.877], [-10.865, -1.255, 5.757], [-6.519, -1.255, 5.757], [-8.692, 2.509, 5.757], [-2.173, 6.273, 5.757], [-4.346, 2.509, 5.757], [-10.939, -1.267, 8.466], [-6.515, -1.279, 8.419], [-8.779, 2.551, 8.431], [-2.084, 6.232, 8.418], [-4.309, 2.53, 8.442], [-4.284, -0.029, 9.073], [-8.736, 0.005, 9.138], [-6.565, 3.702, 9.212], [-0.047, 0.043, 9.471], [-2.18, 3.796, 9.448], [-8.397, 0.048, 11.757], [-3.878, 0.022, 11.747], [-6.109, 3.666, 11.871], [-10.805, 3.783, 12.177], [-2.137, 3.994, 12.18], [-6.171, -1.245, 12.364], [-3.815, 2.17, 13.33], [-9.409, -1.791, 13.338], [-9.209, 2.016, 13.36], [-3.36, 5.788, 13.358], [-6.532, 3.799, 14.283], [-0.918, 0.202, 14.589], [-1.135, 3.896, 14.622], [-6.59, 0.23, 14.79], [-5.14, 5.723, 15.146], [-7.814, -1.93, 15.548], [-2.394, 5.943, 15.589], [-2.413, 1.944, 15.726], [-7.858, 2.229, 15.665], [-5.159, 2.139, 15.688], [-10.591, 1.92, 15.807], [-10.588, -1.611, 15.803], [-3.787, 4.039, 16.635], [-8.937, 0.13, 16.606], [-3.859, 0.112, 16.708], [-9.248, 3.954, 16.882], [-6.37, 0.094, 17.362], [-6.43, 3.975, 17.454], [-1.324, 3.933, 17.487], [-1.0, 0.134, 17.507], [-8.155, -1.657, 18.535], [-2.778, 1.936, 18.663], [-8.114, 1.957, 18.537], [-2.886, 5.9, 18.542], [-5.379, -1.72, 18.662], [0.09, 2.166, 18.496], [-5.312, 2.03, 18.477], [0.134, 5.662, 18.488], [-4.417, 3.882, 19.911], [-9.819, 3.917, 19.661], [-4.518, 0.186, 19.979], [-9.716, 0.144, 19.927], [-7.05, 3.908, 20.071], [-1.647, 0.14, 20.146], [-7.086, 0.168, 20.258], [-1.685, 3.92, 20.138], [-8.359, -1.889, 21.424], [-2.923, 2.021, 21.513], [-8.344, 2.185, 21.4], [-2.92, 5.808, 21.437], [-5.642, -1.784, 21.604], [-0.221, 1.999, 21.355], [-5.635, 2.087, 21.65], [-0.214, 5.826, 21.338], [-4.166, 3.925, 22.777], [-9.691, 3.908, 22.762], [-4.182, 0.14, 22.758], [-9.668, 0.149, 22.611], [-7.002, 3.921, 23.236], [-1.399, 0.143, 23.064], [-7.061, 0.137, 22.99], [-1.394, 3.918, 23.001], [-8.648, -1.664, 24.352], [-3.015, 2.045, 24.381], [-8.657, 1.953, 24.297], [-3.038, 5.785, 24.354], [-5.926, -1.655, 24.322], [-0.442, 2.063, 24.381], [-5.926, 1.953, 24.302], [-0.45, 5.755, 24.387], [-4.788, 3.915, 25.404], [-10.201, 3.894, 25.546], [-4.706, 0.149, 25.483], [-10.247, 0.155, 25.69], [-7.611, 3.918, 25.921], [-2.162, 0.134, 26.043], [-7.669, 0.146, 26.039], [-2.169, 3.931, 26.066]]}, "structure_relaxed_in_r2scan": {"lattice_angstrom": [[0.0, 7.528, 0.0], [-10.865, -3.764, 0.0], [-0.533, 3.317, 45.369]], "species": ["Pt", "Pt", "Pt", "Pt", "Pt", "Pt", "Pt", "Pt", "Ga", "Ga", "Ga", "Ga", "Pt", "Pt", "Pt", "Pt", "Ga", "Ga", "Pt", "Pt", "Pt", "Ga", "Ga", "Se", "Se", "Se", "Se", "Se", "Cd", "Cd", "Cd", "Cd", "Cd", "Se", "Se", "Se", "Se", "Se", "Cd", "Cd", "Cd", "Cd", "Cd", "Se", "Se", "Se", "Se", "Se", "Cd", "Cd", "Cd", "Cd", "Cd", "Se", "Se", "Se", "Se", "Se", "Cd", "Cd", "Cd", "Cd", "Cd", "Se", "Se", "Se", "Se", "Se", "Cd", "Cd", "Cd", "Cd", "Cd", "Se", "Se", "Se", "Se", "Se", "Cd", "Cd", "Cd", "Cd", "Cd", "Se", "Se", "Se", "Se", "Se", "Cd", "Cd", "Cd", "Cd", "Cd", "Se", "Se", "Se", "Se", "Se", "Cd", "Cd", "Cd", "Cd", "Ga", "Ga", "Ga", "Ga", "Ga", "Pt", "Pt", "Pt", "Pt", "Pt", "Pt", "Pt", "Pt", "Ga", "Ga", "Ga", "Ga", "Pt", "Pt", "Pt", "Pt", "Pt", "Pt", "Pt", "Pt", "Ga", "Ga", "Ga", "Ga", "Pt", "Pt", "Pt", "Pt", "Ga", "Ga", "Ga", "Ga", "Pt", "Pt", "Pt", "Pt", "Pt", "Pt", "Pt", "Pt", "Ga", "Ga", "Ga", "Ga", "Pt", "Pt", "Pt", "Pt", "Pt", "Pt", "Pt", "Pt", "Ga", "Ga", "Ga", "Ga", "Pt", "Pt", "Pt", "Pt", "Ga", "Ga", "Ga", "Ga"], "cartesian_positions_angstrom": [[-5.723, -1.281, -18.508], [-0.289, 6.207, -18.354], [-0.286, 2.511, -18.33], [-5.728, 2.496, -18.458], [-8.466, 2.43, -18.093], [-3.05, 6.334, -18.124], [-3.088, 2.431, -18.063], [-8.496, -1.223, -17.988], [-4.259, 4.458, -16.828], [-9.573, -3.107, -16.748], [-9.601, 0.568, -16.7], [-4.209, 0.56, -16.632], [-6.744, 0.479, -16.627], [-6.802, 4.511, -16.597], [-1.257, 4.315, -16.503], [-1.227, 0.621, -16.524], [-6.036, 2.492, -15.488], [-0.323, 6.232, -15.358], [-8.645, 2.502, -15.36], [-3.094, 6.204, -15.386], [-3.482, 2.589, -15.352], [-5.725, -1.271, -15.188], [-0.958, 2.458, -14.992], [-4.247, 2.544, -12.94], [-2.319, 6.288, -12.926], [-8.71, 2.59, -12.868], [-6.45, -1.204, -12.782], [-0.029, 2.54, -12.729], [-8.645, 0.089, -12.045], [-0.099, 7.498, -11.988], [-6.467, 3.788, -12.027], [-2.209, 3.874, -11.858], [-4.33, 0.104, -11.86], [-8.697, -0.008, -9.347], [-0.002, 7.516, -9.318], [-6.528, 3.756, -9.341], [-2.174, 3.779, -9.225], [-4.356, 0.024, -9.222], [-10.848, -1.267, -8.425], [-6.545, -1.268, -8.428], [-8.69, 2.487, -8.428], [-2.168, 6.301, -8.403], [-4.372, 2.543, -8.402], [-10.865, -1.255, -5.757], [-6.519, -1.255, -5.757], [-8.692, 2.509, -5.757], [-2.173, 6.273, -5.757], [-4.346, 2.509, -5.757], [-8.692, 0.0, -4.877], [-4.346, 0.0, -4.877], [-6.519, 3.764, -4.877], [0.0, 0.0, -4.877], [-2.173, 3.764, -4.877], [-8.692, 0.0, -2.212], [-4.346, 0.0, -2.212], [-6.519, 3.764, -2.212], [0.0, 0.0, -2.212], [-2.173, 3.764, -2.212], [-10.865, -1.255, -1.332], [-6.519, -1.255, -1.332], [-8.692, 2.509, -1.332], [-2.173, 6.273, -1.332], [-4.346, 2.509, -1.332], [-10.865, -1.255, 1.332], [-6.519, -1.255, 1.332], [-8.692, 2.509, 1.332], [-2.173, 6.273, 1.332], [-4.346, 2.509, 1.332], [-8.692, 0.0, 2.212], [-4.346, 0.0, 2.212], [-6.519, 3.764, 2.212], [0.0, 0.0, 2.212], [-2.173, 3.764, 2.212], [-8.692, 0.0, 4.877], [-4.346, 0.0, 4.877], [-6.519, 3.764, 4.877], [0.0, 0.0, 4.877], [-2.173, 3.764, 4.877], [-10.865, -1.255, 5.757], [-6.519, -1.255, 5.757], [-8.692, 2.509, 5.757], [-2.173, 6.273, 5.757], [-4.346, 2.509, 5.757], [-10.958, -1.268, 8.441], [-6.52, -1.286, 8.398], [-8.787, 2.53, 8.402], [-2.091, 6.229, 8.401], [-4.323, 2.514, 8.415], [-4.29, -0.042, 9.108], [-8.752, -0.017, 9.151], [-6.582, 3.685, 9.204], [-0.038, 0.038, 9.471], [-2.211, 3.792, 9.463], [-8.402, 0.057, 11.749], [-3.888, 0.003, 11.762], [-6.096, 3.706, 11.815], [-10.795, 3.788, 12.134], [-2.13, 3.988, 12.163], [-6.189, -1.234, 12.45], [-3.771, 2.151, 13.346], [-9.439, -1.789, 13.334], [-9.248, 1.994, 13.378], [-3.337, 5.775, 13.391], [-6.535, 3.736, 14.22], [-0.839, 0.175, 14.647], [-1.156, 3.874, 14.665], [-6.511, 0.22, 14.832], [-5.134, 5.636, 15.162], [-7.789, -1.964, 15.511], [-2.373, 5.95, 15.621], [-2.387, 1.888, 15.774], [-7.83, 2.223, 15.686], [-5.145, 2.176, 15.683], [-10.584, 1.877, 15.822], [-10.58, -1.601, 15.832], [-3.742, 4.018, 16.678], [-8.893, 0.105, 16.609], [-3.88, 0.09, 16.7], [-9.234, 3.946, 16.886], [-6.347, 0.118, 17.385], [-6.39, 3.998, 17.415], [-1.286, 3.93, 17.501], [-0.964, 0.13, 17.558], [-8.118, -1.658, 18.54], [-2.759, 1.949, 18.683], [-8.069, 1.994, 18.54], [-2.876, 5.889, 18.549], [-5.371, -1.718, 18.666], [0.126, 2.186, 18.518], [-5.297, 2.063, 18.485], [0.174, 5.648, 18.503], [-4.417, 3.897, 19.941], [-9.812, 3.924, 19.665], [-4.495, 0.192, 19.954], [-9.655, 0.159, 19.944], [-7.036, 3.93, 20.064], [-1.64, 0.141, 20.154], [-7.071, 0.172, 20.258], [-1.698, 3.928, 20.147], [-8.378, -1.901, 21.445], [-2.936, 2.014, 21.513], [-8.344, 2.223, 21.39], [-2.924, 5.826, 21.44], [-5.649, -1.759, 21.602], [-0.225, 2.03, 21.325], [-5.637, 2.072, 21.636], [-0.21, 5.816, 21.324], [-4.187, 3.928, 22.778], [-9.703, 3.909, 22.782], [-4.189, 0.145, 22.77], [-9.697, 0.158, 22.627], [-6.99, 3.921, 23.219], [-1.404, 0.144, 23.038], [-7.11, 0.148, 22.943], [-1.438, 3.927, 22.994], [-8.655, -1.659, 24.355], [-3.023, 2.047, 24.38], [-8.678, 1.959, 24.29], [-3.065, 5.791, 24.347], [-5.976, -1.624, 24.307], [-0.472, 2.071, 24.353], [-5.976, 1.934, 24.285], [-0.492, 5.762, 24.381], [-4.844, 3.923, 25.353], [-10.233, 3.911, 25.505], [-4.726, 0.159, 25.462], [-10.265, 0.157, 25.644], [-7.659, 3.911, 25.922], [-2.238, 0.135, 26.095], [-7.721, 0.169, 26.061], [-2.224, 3.948, 26.065]]}}, {"contact_face": "(001)", "contact_strains_percent": [-3.3, -6.2], "area_angstrom2": 81.8, "formula": "Cd40Ga32Pt48Se40", "electron_barrier_eV": 0.42, "hole_barrier_eV": 0.99, "interface_energy_J_per_m2": 0.6, "rough_electron_barrier_at_the_opposite_face_eV": -0.21, "k_mesh": [4, 4, 1], "largest_force_eV_per_angstrom": 0.035, "relaxation_settled": true, "thickest_mixed_layer_angstrom": 0.0, "contact_atoms": 80, "contact_atoms_over_3.6_angstrom_from_the_semiconductors": 59, "structure_from_the_learned_potential": {"lattice_angstrom": [[0.0, 7.528, 0.0], [-10.865, -3.764, 0.0], [-0.182, -0.199, 43.505]], "species": ["Pt", "Pt", "Ga", "Pt", "Pt", "Pt", "Pt", "Pt", "Pt", "Ga", "Ga", "Ga", "Ga", "Ga", "Ga", "Pt", "Pt", "Pt", "Ga", "Pt", "Pt", "Pt", "Se", "Se", "Se", "Se", "Se", "Cd", "Cd", "Cd", "Cd", "Cd", "Se", "Se", "Se", "Se", "Se", "Cd", "Cd", "Cd", "Cd", "Cd", "Se", "Se", "Se", "Se", "Se", "Cd", "Cd", "Cd", "Cd", "Cd", "Se", "Se", "Se", "Se", "Se", "Cd", "Cd", "Cd", "Cd", "Cd", "Se", "Se", "Se", "Se", "Se", "Cd", "Cd", "Cd", "Cd", "Cd", "Se", "Se", "Se", "Se", "Se", "Cd", "Cd", "Cd", "Cd", "Cd", "Se", "Se", "Se", "Se", "Se", "Cd", "Cd", "Cd", "Cd", "Cd", "Se", "Se", "Se", "Se", "Se", "Cd", "Cd", "Cd", "Cd", "Cd", "Ga", "Ga", "Pt", "Ga", "Ga", "Pt", "Pt", "Pt", "Ga", "Ga", "Pt", "Pt", "Pt", "Pt", "Pt", "Pt", "Ga", "Pt", "Ga", "Ga", "Pt", "Pt", "Ga", "Ga", "Ga", "Pt", "Pt", "Pt", "Pt", "Pt", "Pt", "Ga", "Ga", "Ga", "Pt", "Pt", "Pt", "Pt", "Pt", "Pt", "Ga", "Ga", "Ga", "Pt", "Pt", "Pt", "Ga", "Ga", "Ga", "Pt", "Pt", "Pt", "Pt", "Pt", "Pt", "Ga", "Ga", "Ga"], "cartesian_positions_angstrom": [[-5.389, 2.585, -17.368], [-1.435, 6.314, -17.436], [-5.162, -1.034, -17.398], [-3.438, 4.515, -17.492], [-7.278, 4.666, -17.458], [-10.349, 0.552, -17.48], [-10.441, -2.833, -17.444], [-3.361, 0.749, -17.571], [-7.388, 0.669, -17.344], [-1.629, 2.748, -17.329], [-8.943, 2.649, -17.047], [-8.802, -1.168, -16.263], [-5.688, 1.158, -15.291], [-4.983, 4.32, -15.375], [-1.728, 0.445, -15.378], [-7.237, 3.139, -15.167], [-6.457, -1.193, -15.285], [-3.398, 2.315, -15.308], [-0.457, 5.125, -15.275], [-0.207, 2.631, -15.226], [-2.861, 5.733, -15.116], [-10.162, 3.542, -14.945], [-8.636, 2.553, -13.129], [-4.117, 2.457, -12.832], [-6.562, -1.165, -12.788], [-2.44, 6.173, -12.701], [-0.039, 2.608, -12.752], [-0.165, 7.538, -12.153], [-6.382, 3.788, -12.151], [-8.726, 0.076, -11.969], [-4.451, 0.054, -11.752], [-2.145, 3.767, -11.661], [-10.834, 3.748, -9.463], [-6.538, 3.76, -9.45], [-8.69, 0.03, -9.316], [-4.361, 0.015, -9.153], [-2.162, 3.765, -9.078], [-10.811, -1.316, -8.412], [-6.554, -1.3, -8.413], [-8.684, 2.536, -8.416], [-2.104, 6.338, -8.4], [-4.429, 2.557, -8.39], [-10.865, -1.255, -5.757], [-6.519, -1.255, -5.757], [-8.692, 2.509, -5.757], [-2.173, 6.273, -5.757], [-4.346, 2.509, -5.757], [-8.692, 0.0, -4.877], [-4.346, 0.0, -4.877], [-6.519, 3.764, -4.877], [0.0, 0.0, -4.877], [-2.173, 3.764, -4.877], [-8.692, 0.0, -2.212], [-4.346, 0.0, -2.212], [-6.519, 3.764, -2.212], [0.0, 0.0, -2.212], [-2.173, 3.764, -2.212], [-10.865, -1.255, -1.332], [-6.519, -1.255, -1.332], [-8.692, 2.509, -1.332], [-2.173, 6.273, -1.332], [-4.346, 2.509, -1.332], [-10.865, -1.255, 1.332], [-6.519, -1.255, 1.332], [-8.692, 2.509, 1.332], [-2.173, 6.273, 1.332], [-4.346, 2.509, 1.332], [-8.692, 0.0, 2.212], [-4.346, 0.0, 2.212], [-6.519, 3.764, 2.212], [0.0, 0.0, 2.212], [-2.173, 3.764, 2.212], [-8.692, 0.0, 4.877], [-4.346, 0.0, 4.877], [-6.519, 3.764, 4.877], [0.0, 0.0, 4.877], [-2.173, 3.764, 4.877], [-10.865, -1.255, 5.757], [-6.519, -1.255, 5.757], [-8.692, 2.509, 5.757], [-2.173, 6.273, 5.757], [-4.346, 2.509, 5.757], [-10.856, -1.256, 8.419], [-6.509, -1.296, 8.422], [-8.672, 2.512, 8.406], [-2.192, 6.284, 8.409], [-4.355, 2.496, 8.45], [-2.165, 3.776, 9.213], [-10.86, 3.743, 9.247], [-8.666, 0.004, 9.263], [-4.366, -0.02, 9.336], [-6.524, 3.744, 9.39], [-0.039, 7.492, 11.886], [-8.642, -0.0, 11.902], [-4.382, -0.072, 11.99], [-2.179, 3.823, 11.973], [-6.576, 3.682, 12.052], [-10.757, -1.31, 12.786], [-4.379, 2.437, 12.91], [-8.783, 2.469, 12.98], [-6.553, -1.314, 12.997], [-2.185, 6.386, 13.049], [-1.92, 3.93, 14.622], [-1.846, 0.777, 15.176], [-10.138, 2.436, 15.386], [-8.897, 0.328, 15.445], [-8.935, -2.942, 15.431], [-3.715, 2.453, 15.559], [-0.076, 2.51, 15.53], [-6.949, -1.319, 15.672], [-5.398, 4.249, 15.717], [-5.39, 0.626, 15.639], [-1.943, 6.01, 15.915], [-3.392, 0.364, 17.478], [-3.474, 4.463, 17.614], [-0.32, 0.403, 17.462], [-7.37, 0.581, 17.685], [-7.252, 4.27, 17.689], [-9.023, 2.501, 17.561], [-0.244, 4.468, 17.594], [-1.849, 2.493, 17.52], [-5.355, -1.257, 17.68], [-9.202, -1.413, 17.655], [-5.378, 2.341, 17.716], [-5.405, 0.865, 19.75], [-9.009, -2.881, 19.698], [-1.77, 4.711, 19.606], [-6.851, -1.325, 19.835], [-10.507, 2.499, 19.723], [-3.249, 2.403, 19.74], [-3.861, -1.278, 19.774], [-7.5, 2.433, 19.818], [-0.341, 2.38, 19.708], [-5.342, 4.061, 19.57], [-9.158, 0.32, 19.507], [-1.78, 0.149, 19.513], [-6.852, 0.666, 21.927], [-10.421, -3.169, 21.851], [-3.174, 4.405, 21.786], [-7.611, 4.37, 21.916], [-0.346, 4.41, 21.792], [-3.991, 0.643, 21.88], [-5.385, -1.712, 21.862], [-9.03, 2.103, 21.883], [-1.784, 2.042, 21.8], [-9.023, -0.837, 21.699], [-1.78, 6.729, 21.919], [-5.386, 2.969, 21.839], [-5.404, 0.914, 24.052], [-9.026, -2.808, 24.05], [-1.726, 4.639, 23.986], [-6.844, -1.298, 23.942], [-10.468, 2.404, 24.016], [-3.265, 2.517, 23.873], [-3.881, -1.34, 23.89], [-7.579, 2.431, 24.065], [-0.291, 2.425, 23.844], [-5.471, 4.02, 24.154], [-8.979, 0.155, 24.026], [-1.691, 0.296, 24.17]]}, "structure_relaxed_in_r2scan": {"lattice_angstrom": [[0.0, 7.528, 0.0], [-10.865, -3.764, 0.0], [-0.148, -0.174, 43.482]], "species": ["Pt", "Pt", "Ga", "Pt", "Pt", "Pt", "Pt", "Pt", "Pt", "Ga", "Ga", "Ga", "Ga", "Ga", "Ga", "Pt", "Pt", "Pt", "Ga", "Pt", "Pt", "Pt", "Se", "Se", "Se", "Se", "Se", "Cd", "Cd", "Cd", "Cd", "Cd", "Se", "Se", "Se", "Se", "Se", "Cd", "Cd", "Cd", "Cd", "Cd", "Se", "Se", "Se", "Se", "Se", "Cd", "Cd", "Cd", "Cd", "Cd", "Se", "Se", "Se", "Se", "Se", "Cd", "Cd", "Cd", "Cd", "Cd", "Se", "Se", "Se", "Se", "Se", "Cd", "Cd", "Cd", "Cd", "Cd", "Se", "Se", "Se", "Se", "Se", "Cd", "Cd", "Cd", "Cd", "Cd", "Se", "Se", "Se", "Se", "Se", "Cd", "Cd", "Cd", "Cd", "Cd", "Se", "Se", "Se", "Se", "Se", "Cd", "Cd", "Cd", "Cd", "Cd", "Ga", "Ga", "Pt", "Ga", "Ga", "Pt", "Pt", "Pt", "Ga", "Ga", "Pt", "Pt", "Pt", "Pt", "Pt", "Pt", "Ga", "Pt", "Ga", "Ga", "Pt", "Pt", "Ga", "Ga", "Ga", "Pt", "Pt", "Pt", "Pt", "Pt", "Pt", "Ga", "Ga", "Ga", "Pt", "Pt", "Pt", "Pt", "Pt", "Pt", "Ga", "Ga", "Ga", "Pt", "Pt", "Pt", "Ga", "Ga", "Ga", "Pt", "Pt", "Pt", "Pt", "Pt", "Pt", "Ga", "Ga", "Ga"], "cartesian_positions_angstrom": [[-5.377, 2.536, -17.364], [-1.421, 6.266, -17.476], [-5.224, -1.031, -17.424], [-3.46, 4.528, -17.467], [-7.25, 4.615, -17.485], [-10.337, 0.562, -17.452], [-10.478, -2.886, -17.401], [-3.339, 0.709, -17.502], [-7.355, 0.592, -17.385], [-1.638, 2.765, -17.329], [-8.889, 2.622, -17.068], [-8.82, -1.22, -16.387], [-5.925, 1.066, -15.3], [-4.868, 4.28, -15.354], [-1.634, 0.528, -15.427], [-7.2, 3.182, -15.159], [-6.527, -1.331, -15.274], [-3.649, 2.072, -15.186], [-0.461, 5.164, -15.276], [-0.182, 2.69, -15.227], [-2.837, 5.862, -15.157], [-10.09, 3.522, -14.927], [-8.616, 2.59, -13.111], [-4.123, 2.476, -12.744], [-6.557, -1.14, -12.783], [-2.445, 6.227, -12.718], [-0.046, 2.637, -12.747], [-0.161, 7.554, -12.19], [-6.375, 3.81, -12.163], [-8.73, 0.111, -11.994], [-4.451, 0.067, -11.721], [-2.139, 3.832, -11.678], [-10.84, 3.759, -9.464], [-6.542, 3.768, -9.438], [-8.693, 0.035, -9.329], [-4.364, 0.013, -9.122], [-2.16, 3.774, -9.086], [-10.814, -1.31, -8.42], [-6.566, -1.298, -8.414], [-8.694, 2.541, -8.422], [-2.097, 6.342, -8.4], [-4.428, 2.568, -8.395], [-10.865, -1.255, -5.757], [-6.519, -1.255, -5.757], [-8.692, 2.509, -5.757], [-2.173, 6.273, -5.757], [-4.346, 2.509, -5.757], [-8.692, 0.0, -4.877], [-4.346, 0.0, -4.877], [-6.519, 3.764, -4.877], [0.0, 0.0, -4.877], [-2.173, 3.764, -4.877], [-8.692, 0.0, -2.212], [-4.346, 0.0, -2.212], [-6.519, 3.764, -2.212], [0.0, 0.0, -2.212], [-2.173, 3.764, -2.212], [-10.865, -1.255, -1.332], [-6.519, -1.255, -1.332], [-8.692, 2.509, -1.332], [-2.173, 6.273, -1.332], [-4.346, 2.509, -1.332], [-10.865, -1.255, 1.332], [-6.519, -1.255, 1.332], [-8.692, 2.509, 1.332], [-2.173, 6.273, 1.332], [-4.346, 2.509, 1.332], [-8.692, 0.0, 2.212], [-4.346, 0.0, 2.212], [-6.519, 3.764, 2.212], [0.0, 0.0, 2.212], [-2.173, 3.764, 2.212], [-8.692, 0.0, 4.877], [-4.346, 0.0, 4.877], [-6.519, 3.764, 4.877], [0.0, 0.0, 4.877], [-2.173, 3.764, 4.877], [-10.865, -1.255, 5.757], [-6.519, -1.255, 5.757], [-8.692, 2.509, 5.757], [-2.173, 6.273, 5.757], [-4.346, 2.509, 5.757], [-10.855, -1.248, 8.406], [-6.514, -1.295, 8.418], [-8.671, 2.509, 8.395], [-2.204, 6.274, 8.399], [-4.366, 2.49, 8.441], [-2.176, 3.762, 9.208], [-10.867, 3.742, 9.214], [-8.666, 0.005, 9.276], [-4.37, -0.023, 9.348], [-6.53, 3.746, 9.396], [-0.044, 7.504, 11.834], [-8.645, 0.013, 11.914], [-4.369, -0.087, 11.992], [-2.194, 3.806, 11.956], [-6.59, 3.681, 12.05], [-10.748, -1.334, 12.812], [-4.402, 2.419, 12.948], [-8.822, 2.48, 13.02], [-6.552, -1.313, 13.013], [-2.146, 6.379, 13.068], [-1.925, 3.864, 14.568], [-1.834, 0.73, 15.236], [-10.127, 2.484, 15.434], [-8.962, 0.345, 15.47], [-8.898, -2.935, 15.406], [-3.751, 2.46, 15.614], [-0.079, 2.488, 15.554], [-6.974, -1.287, 15.715], [-5.357, 4.313, 15.716], [-5.392, 0.628, 15.638], [-1.963, 5.932, 15.858], [-3.353, 0.338, 17.473], [-3.474, 4.482, 17.631], [-0.328, 0.401, 17.495], [-7.426, 0.612, 17.66], [-7.16, 4.249, 17.671], [-9.04, 2.572, 17.605], [-0.214, 4.462, 17.619], [-1.861, 2.51, 17.503], [-5.339, -1.217, 17.708], [-9.167, -1.475, 17.645], [-5.353, 2.258, 17.813], [-5.409, 0.877, 19.866], [-9.002, -2.862, 19.748], [-1.78, 4.722, 19.632], [-6.846, -1.309, 19.793], [-10.538, 2.519, 19.753], [-3.231, 2.417, 19.724], [-3.862, -1.27, 19.796], [-7.54, 2.433, 19.803], [-0.346, 2.4, 19.676], [-5.332, 4.063, 19.589], [-9.201, 0.334, 19.472], [-1.805, 0.18, 19.53], [-6.904, 0.669, 21.94], [-10.469, -3.147, 21.858], [-3.216, 4.396, 21.805], [-7.572, 4.353, 21.905], [-0.278, 4.396, 21.79], [-3.903, 0.665, 21.904], [-5.407, -1.648, 21.847], [-9.023, 2.162, 21.887], [-1.762, 2.127, 21.797], [-9.004, -0.876, 21.624], [-1.769, 6.667, 21.903], [-5.373, 2.928, 21.836], [-5.388, 0.921, 24.02], [-9.028, -2.825, 24.031], [-1.714, 4.665, 23.92], [-6.889, -1.316, 23.905], [-10.458, 2.422, 24.007], [-3.223, 2.53, 23.929], [-3.924, -1.324, 23.878], [-7.556, 2.427, 24.054], [-0.284, 2.413, 23.887], [-5.454, 4.016, 24.139], [-8.994, 0.163, 23.978], [-1.716, 0.286, 24.127]]}}], "notes_on_the_results": {"notes": ["at electron barriers under 0.16 eV the Fermi level is inside r²SCAN's own conduction band, whose electrons may hold the barrier up", "the search could add or remove atoms at the chemical potentials given, as if from a reservoir, and the interface energy includes what that gained; had the two crystals been their only source, with pure elements left over, the same cells would give 0.93 J/m², or less if those elements reacted in turn", "the calculated gap is 0.2 to 0.4 eV narrower than the measured one"]}, "run_times": ["structure search with the learned potential PET-MAD, 2 runs (160 to 171 atoms): 1,003 to 1,296 s each on 16 vCPUs (AMD EPYC).", "r²SCAN relaxation in our DFT code, 2 runs (160 to 171 atoms): 294 to 411 s each on 16 vCPUs (AMD EPYC).", "r²SCAN single point in our DFT code (171 atoms): 1,079 s on 60 vCPUs (AMD EPYC).", "r²SCAN single point in our DFT code (160 atoms): 256 s on 60 vCPUs (AMD EPYC)."]}